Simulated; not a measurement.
{"series": "Core levels after a step on bare Cu(111): SiH₄ loses one H after another, the first as it arrives from the gas", "what_changes": "the number of ligands already lost", "about": "These values are gathered from the members' own records, and the series may have further members that aren't given here. A pair of members is compared in the methods that have both. The methods disagree on it if two put it in opposite orders, each by more than any stated margin, and it's otherwise too close to tell if one is within that margin. Signs are counted likewise. A percentage is null where the mean size is within the margin. Agreement between methods doesn't show that they're right.", "quantities": [{"quantity": "Si 2p3/2 binding energy from the Fermi level, in eV", "methods_and_checks": ["Plane-wave PAW DFT in VASP 6.6.1, as the difference of total energies with and without a core hole, corrected on a surface for the hole's periodic images. Each functional takes the same structure, which r²SCAN+rVV10 in our DFT code relaxed, mostly from a learned potential's proposal. Each element's binding energies are tied to one measured line, so the functionals' agreement on their size shows little, and it's their changes between members that test them. The runs have a frozen core, and on our test molecules r²SCAN's 2p shifts of Al, Si, P and S were on average 6 to 7% larger than all-electron PySCF's, by up to 0.6 eV, and some metals' were off by as large a share or more. A small shift whose initial- and final-state parts nearly cancel can be off by a larger one. A member with unlike atoms of an element gives the sort that its note names. Unless the quantity names an element, that atom can be of another element from one member to the next, as the one that binds comes first. Outside metals each face has its own zero, its vacuum level, so a change of binding energy between faces includes that of their potentials, and spectra wouldn't show it as it stands. Members can differ in their site and coverage, and their own records have the known errors."], "members": [{"member": "0", "note": "2p3/2 of Si in SiH3, bonded to 3 H, and to 3 Cu of the surface; its sort is unchecked against measurements", "r²SCAN": 99.58, "RPBE": 99.65, "PBEsol": 99.65}, {"member": "1", "note": "2p3/2 of Si in SiH2, bonded to 2 H, and to 3 Cu of the surface; its sort is unchecked against measurements", "r²SCAN": 99.16, "RPBE": 99.25, "PBEsol": 99.34}, {"member": "2", "note": "2p3/2 of Si in SiH, bonded to H, and to 4 Cu of the surface; its sort is unchecked against measurements", "r²SCAN": 98.85, "RPBE": 98.97, "PBEsol": 99.11}], "agreement": {"margin": 0.1, "all methods": {"on_each_member's_sign": {"agree": 3, "disagree": 0}, "on_each_pair's_order": {"agree": 3, "disagree": 0}}, "RPBE against r²SCAN": {"on_each_member's_sign": {"agree": 3, "disagree": 0}, "on_each_pair's_order": {"agree": 3, "disagree": 0}, "mean_difference": 0.0933, "mean_absolute_difference_as_percent_of_the_mean_size": 0.1, "mean_absolute_difference_in_changes_between_members_as_percent_of_their_mean_size": 6.8}, "PBEsol against r²SCAN": {"on_each_member's_sign": {"agree": 3, "disagree": 0}, "on_each_pair's_order": {"agree": 3, "disagree": 0}, "mean_difference": 0.17, "mean_absolute_difference_as_percent_of_the_mean_size": 0.2, "mean_absolute_difference_in_changes_between_members_as_percent_of_their_mean_size": 26.0}}}, {"quantity": "shift from the substrate's own line, of a surface atom that the species has changed, in eV", "methods_and_checks": ["Plane-wave PAW DFT in VASP 6.6.1, as the difference of total energies with and without a core hole, corrected on a surface for the hole's periodic images. Each functional takes the same structure, which r²SCAN+rVV10 in our DFT code relaxed, mostly from a learned potential's proposal. Each element's binding energies are tied to one measured line, so the functionals' agreement on their size shows little, and it's their changes between members that test them. The runs have a frozen core, and on our test molecules r²SCAN's 2p shifts of Al, Si, P and S were on average 6 to 7% larger than all-electron PySCF's, by up to 0.6 eV, and some metals' were off by as large a share or more. A small shift whose initial- and final-state parts nearly cancel can be off by a larger one. A member with unlike atoms of an element gives the sort that its note names. Unless the quantity names an element, that atom can be of another element from one member to the next, as the one that binds comes first. Outside metals each face has its own zero, its vacuum level, so a change of binding energy between faces includes that of their potentials, and spectra wouldn't show it as it stands. Members can differ in their site and coverage, and their own records have the known errors."], "members": [{"member": "0", "note": "2p3/2 of surface Cu bonded to H and 9 Cu, and to Si of the species; its sort is unchecked against measurements", "r²SCAN": 0.12, "RPBE": 0.12, "PBEsol": 0.14}, {"member": "1", "note": "2p3/2 of surface Cu bonded to 9 Cu, and to Si of the species; its sort is unchecked against measurements", "r²SCAN": 0.21, "RPBE": 0.22, "PBEsol": 0.22}, {"member": "2", "note": "2p3/2 of surface Cu bonded to 9 Cu, and to Si of the species; the mean of 1 at -0.11 and 2 at 0.28 in r²SCAN; its sort is unchecked against measurements", "r²SCAN": 0.15, "RPBE": 0.16, "PBEsol": 0.16}], "agreement": {"margin": 0.1, "all methods": {"on_each_member's_sign": {"agree": 3, "disagree": 0}, "on_each_pair's_order": {"agree": 0, "disagree": 0, "too_close_to_tell": 3}}, "RPBE against r²SCAN": {"on_each_member's_sign": {"agree": 3, "disagree": 0}, "on_each_pair's_order": {"agree": 0, "disagree": 0, "too_close_to_tell": 3}, "mean_difference": 0.00667, "mean_absolute_difference_as_percent_of_the_mean_size": 4.2, "mean_absolute_difference_in_changes_between_members_as_percent_of_their_mean_size": null}, "PBEsol against r²SCAN": {"on_each_member's_sign": {"agree": 3, "disagree": 0}, "on_each_pair's_order": {"agree": 0, "disagree": 0, "too_close_to_tell": 3}, "mean_difference": 0.0133, "mean_absolute_difference_as_percent_of_the_mean_size": 8.3, "mean_absolute_difference_in_changes_between_members_as_percent_of_their_mean_size": null}}}]}